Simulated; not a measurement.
{"formula": "Pb2GdAl3O8", "space_group": "Pn-3m", "property": "orbital make-up of the electronic states", "method": {"name": "r²SCAN, with Löwdin's projections of the states", "program": "our DFT code", "known_error": "In our tests on 61 crystals, our DFT code and VASP agreed within 0.05 eV on a centre and 1 point on a share nine times in ten, but another choice of orbitals often changes a share by 10 to 60% of itself, and typically moves a centre by 0.1 eV, or by 0.3 for an early metal's d and 0.7 for a metal's p."}, "notes": ["Our DFT code projects the states on free atoms' orbitals, made orthogonal by Löwdin's method, and our own script averages over energy, so counts and shares are approximate.", "A shell's centre is the mean energy of the middle 80% of its filled states, over all its element's atoms, and its marks are the means around their 10% and 90% points. Its count includes its share of the bonds, so a formally empty shell has one too.", "What a shell has below the lowest energy that is counted, as in the 2s bands of N, O and F, is left out, so its count can be short.", "r²SCAN puts Gd's filled 4f states about 3 eV too high, and its empty ones too low.", "Energies are from the valence-band top, and states are counted down to −12 eV, or −17 for Pb 6s. A shell may have gaps between its marks, so its centre is a mean and needn't be a level. Weight in a distant band can pull a mark far out, and the centre too.", "The shares of the highest filled and the lowest empty state are means over any states that are degenerate with them. Those within 0.3 eV can differ, since a flatter band nearby can outweigh that state.", "The rest of the states lies in shells that aren't named, such as most elements' outer s, or in no orbital, as between the atoms. Most metals' empty p shells aren't projected on, so their neighbours' counts and shares take in part of that weight.", "The d shell of Gd is wide enough to take in part of the neighbours' states, so its weight in the filled states can be too high.", "These states are calculated without spin–orbit coupling, which would split Gd 4f and Pb 6p.", "The remaining notes are on the crystal's structure and ground state.", "The gap in r²SCAN is typically 20 to 30% too narrow, by our tests.", "With spin–orbit coupling a gap in r²SCAN is usually too narrow, so it needn't be nearer the real one than the gap without.", "r²SCAN can choose the wrong magnetic order, or give one to a crystal that really has none."], "caution": "The crystal's structure or ground state is in some doubt; see the notes after the results.", "values": {"filled_shells": {"Pb 6s": {"electrons_per_atom": 1.8, "centre_eV": -5.45, "lower_mark_eV": -6.9, "upper_mark_eV": -0.4}, "Pb 6p": {"electrons_per_atom": 0.9, "centre_eV": -2.3, "lower_mark_eV": -3.6, "upper_mark_eV": -0.4}, "Gd 5d": {"electrons_per_atom": 1.1, "centre_eV": -2.38, "lower_mark_eV": -5.0, "upper_mark_eV": -0.8}, "Gd 4f": {"electrons_per_atom": 7.1, "centre_eV": -2.59, "lower_mark_eV": -2.8, "upper_mark_eV": -2.1}, "Al 3p": {"electrons_per_atom": 0.7, "centre_eV": -3.3, "lower_mark_eV": -5.3, "upper_mark_eV": -1.6}, "O 2p": {"electrons_per_atom": 5.1, "centre_eV": -2.14, "lower_mark_eV": -4.7, "upper_mark_eV": -0.7}}, "shares_within_0.3_eV_of_the_valence_band_top_percent": {"O 2p": 72, "Pb 6s": 17, "Pb 6p": 7, "Gd 5d": 1, "Gd 4f": 1, "the rest": 1}, "shares_within_0.3_eV_of_the_conduction_band_bottom_percent": {"Pb 6p": 68, "O 2p": 7, "Al 3p": 5, "Gd 5d": 2, "Pb 6s": 1, "the rest": 17}, "shares_of_the_highest_filled_state_percent": {"O 2p": 70, "Pb 6s": 20, "Pb 6p": 7, "Gd 4f": 1, "the rest": 1}, "shares_of_the_lowest_empty_state_percent": {"Pb 6p": 69, "Al 3p": 5, "O 2p": 5, "Gd 5d": 3, "the rest": 19}, "other_spins_edge_below_the_valence_band_top_eV": 0.06, "other_spins_edge_above_the_conduction_band_bottom_eV": 0.03, "top_and_bottom_have_opposite_spins": false}, "structure": {"origin_choice": 2, "cell": {"a": 9.484}, "sites": [["Pb", "8e", 0.3836, 0.3836, 0.3836], ["Gd", "4b", 0, 0, 0], ["Al", "12f", 0.5, 0.25, 0.75], ["O", "8e", 0.1393, 0.1393, 0.1393], ["O", "24k", 0.0923, 0.0923, 0.7641]], "relaxed_in": "r²SCAN", "starting_structure": "a measured one from the Crystallography Open Database"}, "ground_state": {"method": "r²SCAN", "program": "our DFT code", "energy_above_hull_meV_per_atom": 22, "magnetic_order": "ferromagnetic", "kind_of_order_is_decided_in_this_method": false}, "notes_on_the_results": {"notes": ["The remaining notes are on the crystal's structure and ground state.", "The magnetic order is undecided, since the lowest states are too close to rank with confidence.", "The ground state's band edges weren't searched for again with spin–orbit coupling, so its gap with that may be too wide."]}, "run_times": {"this_property": ["Our DFT code, r²SCAN single point with density of states (56 atoms, 3×3×3 k-mesh, 6×6×6 k-mesh for the density of states, spin-polarised): 1.8 min on 16 vCPUs (AMD EPYC)."]}}